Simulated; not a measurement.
{"fragment": "Ni(EtCp)2", "formula": "NiC14H18", "covered_by": "(EtCp)*, 2 in the cell, or 1.3 a nm²", "abbreviations": {"EtCp": "ethylcyclopentadienyl, C7H9"}, "face": "NiSi(111)", "about": "Part of a network of reactions for the thermal atomic layer deposition of NiSi on itself. The slab was cut from the crystal at rev-vdW-DF2's lattice (a = 5.156, b = 3.364, c = 5.600 Å), and is 8.2 Å thick, with its lowest 57% of atoms held and Ni and Si outermost. In rev-vdW-DF2 it had the lowest surface energy, by only 1 to 3%, of 39 endings of 9 low-index faces that aren't polar, each in its smallest cell, at chemical potentials midway between those of the film's equilibria with its two neighbouring solids. In rev-vdW-DF2's tests of this slab with Cl, CO and an adatom, a finer k-mesh than the energies' moved an energy of adsorption by up to 0.01 eV (0.8%), a wider cell (where the site was the same) by 0.009 eV (0.7%), and more held layers by 0.03 eV (2.3%), where the percentages are of those energies' mean size.", "method": "Plane-wave PAW DFT in our DFT code. rev-vdW-DF2 made the structures and vibrations, from starts that learned potentials proposed, and r²SCAN+rVV10, optB88-vdW and RPBE are single points on those structures. optB88-vdW is close kin to rev-vdW-DF2, so their agreement shows little. RPBE has no dispersion, so it binds large fragments too weakly, to the slab and to each other. A star marks what is adsorbed. Energies are electronic, with no zero-point energy unless they say so. PET-MAD ran with D3 dispersion. The slab is Ni56Si64, with its lowest 68 atoms held, in a cell of 1.54 nm² by 30 Å, with a dipole correction. Its k-mesh is 2×2 shifted for structures and 3×3 shifted for energies, which are extrapolated from a Gaussian smearing of 0.2 eV. Each energy had a search for lower electronic states. rev-vdW-DF2's also tested for a magnet, and the other methods have spin only where it found one. In a bond or a structure the slab's atoms are marked (s) and the layer's (l), and z is from the slab's highest atom under the layer alone. Atoms count as bonded within 1.22 times the sum of their covalent radii plus 0.1 Å, and hollows of different stacking aren't told apart. Wavenumbers are with the slab held still, so by the reduced mass the stretch of a bond to one of its atoms is too low, by up to about half where that atom is much the lighter. The layer is held still too, so the stretch of a heavy atom's bond to one of its light atoms can be several times too low. The layer's copies are spectators, and whatever the equation names is added to them. Every structure has that same count, which stay whole on the slab but are arranged anew, and its energy is taken against the layer alone, as its own search arranged it, which needn't be the lowest way. What is added can squeeze the spectators into the rest of a small cell, which can cost more than on a wide face at this coverage. Only a metal atom that is added, bare or in a complex, may bond to spectators, and not if one of its ligands is their like. Any other bond to one counts as another species, and so as another step. Whether such a layer would form, or last at a process's temperature, isn't tested here.", "the_layer_alone_in_rev-vdW-DF2": {"copies_by_their_bonds": {"C to 1 Si (×3)": 2}}, "known_errors": ["Against 9 binding energies of H, O and small molecules on Ru, Rh and Ir, derived from measurements, the mean absolute error was 0.33 eV (29% of the mean size) in rev-vdW-DF2, 0.49 (43%) in r²SCAN+rVV10, 0.33 (29%) in optB88-vdW and 0.29 (25%) in RPBE. In rev-vdW-DF2, all of them were too strong. RPBE's error is mostly that of NH₃ and two alkanes, which it binds too weakly or not at all. In rev-vdW-DF2, 7 differences between them of over 0.2 eV (0.61 on average) were 25% off, and 100% had the right sign. So rev-vdW-DF2 missed our pass mark (0.2 eV and 25%, with differences under 50% off and 85% right in sign). Trends between faces are barely tested. No measured case had a halogen, a precursor or a large ligand, or was on Mo or a compound.", "In all 26 whole reactions that were checked against tabulated enthalpies (of metal halides, carbonyls and RuO₄), all four methods put the way from the gaseous precursor to the film too far uphill, by a mean 1.6 to 1.9 eV a molecule (47% to 57% of the mean size). Their spread doesn't show this error, and how it's shared among the steps is unknown.", "That check is of clean faces. Among spectators only two values were checked, water's binding among O on Ru and CO's barrier to burning among O on Rh (with 0.44 of a layer, against the measured 0.5), and the mean absolute error was 0.18 eV (20% of the mean size) in rev-vdW-DF2, 0.33 (37%) in r²SCAN+rVV10, 0.18 (21%) in optB88-vdW and 0.27 (30%) in RPBE. These are too few for a pass.", "A lower arrangement may exist. A fragment that is no step's reactant has seldom had such a start.", "Of 161 random states and tops on covered faces, a search twice as long from another seed found one lower by over 0.1 eV for 29 (18%), by 1.12 eV at most, and only a higher one for 25. It found one for 1 of the 2 that had none.", "In 14 random cases with no spin in the narrower cells, VASP's r²SCAN+rVV10 gave the saddles' heights over their two ends within 0.008 eV of this program's on average (1.0% of their mean size), and 0.04 eV at worst."], "search": "The learned potential PET-MAD relaxed 56 starts, and then 32 changes to the lowest. The starts brought the free molecule down onto the layer or into a hole in it, or took its poses from the clean face, so a lower form may lie behind a barrier. Another learned potential relaxed the lowest again. DFT relaxed 5 of the proposed structures.", "reaction": "Ni(EtCp)2(g) → Ni(EtCp)2*", "its_energy_eV": {"covered": {"rev-vdW-DF2": -2.07, "r²SCAN+rVV10": -1.89, "optB88-vdW": -2.28, "RPBE": -0.23, "range": "2.05 eV, 127% of their mean size (0.39 eV without RPBE)", "signs": "agree"}, "clean": {"rev-vdW-DF2": -2.15, "r²SCAN+rVV10": -2.03, "optB88-vdW": -2.21, "RPBE": -0.59}}, "rise_from_the_clean_face_eV": {"rev-vdW-DF2": 0.08, "r²SCAN+rVV10": 0.14, "optB88-vdW": -0.07, "RPBE": 0.36, "range": "0.43 eV, 265% of their mean size (0.21 eV without RPBE)", "signs": "differ"}, "in_rev-vdW-DF2": {"bonded": "C to 1 Si (×2)", "bonded_on_the_clean_face": "C to 1 Si (×2)", "bonds_to_the_slab_Å": {"C30–Si(s)": [2.0], "C32–Si(s)": [1.98]}, "own_bonds_Å": {"C2–C6": 1.53, "Ni1–C9": 2.12, "C6–C9": 1.5, "Ni1–C10": 2.15, "C9–C10": 1.44, "Ni1–C12": 2.15, "C10–C12": 1.42, "Ni1–C14": 2.08, "C12–C14": 1.43, "Ni1–C16": 2.11, "C9–C16": 1.43, "C14–C16": 1.43, "C18–C22": 1.53, "Ni1–C25": 2.06, "C22–C25": 1.5, "Ni1–C26": 1.91, "C25–C26": 1.44, "Ni1–C28": 2.01, "C26–C28": 1.44, "C28–C30": 1.51, "C25–C32": 1.51, "C30–C32": 1.55}, "bader_charge_e": -1.05, "bader_charges_e": {"Ni1": 0.54, "C2": 0.03, "C6": 0.07, "C9": -0.1, "C10": -0.12, "C12": -0.1, "C14": -0.12, "C16": -0.13, "C18": 0.03, "C22": 0.05, "C25": -0.08, "C26": -0.12, "C28": -0.13, "C30": -0.52, "C32": -0.54}, "work_function_eV": {"the_layer_alone": 3.91, "with_it": 3.96}, "to_the_nearest_spectators_Å": ["H31–H(l) 2.05", "H23–H(l) 2.46"], "structure_Å": "Ni1 0.00 0.00 4.29; C2 -3.16 2.04 4.67; H3 -2.89 1.74 3.64; H4 -3.70 1.20 5.13; H5 -3.85 2.89 4.60; C6 -1.91 2.42 5.47; H7 -2.23 2.78 6.47; H8 -1.40 3.27 5.00; C9 -0.92 1.31 5.68; C10 -1.23 -0.05 6.05; H11 -2.22 -0.48 6.11; C12 -0.01 -0.73 6.31; H13 0.09 -1.78 6.59; C14 1.06 0.18 6.07; H15 2.12 -0.03 6.17; C16 0.50 1.46 5.73; H17 1.05 2.37 5.55; C18 2.25 -2.69 4.13; H19 1.99 -2.30 5.13; H20 3.18 -3.27 4.23; H21 1.45 -3.38 3.83; C22 2.43 -1.56 3.12; H23 2.80 -1.99 2.17; H24 3.24 -0.88 3.45; C25 1.22 -0.73 2.80; C26 -0.15 -1.18 2.79; H27 -0.54 -2.18 2.97; C28 -0.91 0.01 2.50; H29 -2.01 0.02 2.47; C30 -0.08 1.02 1.75; H31 -0.11 2.02 2.22; C32 1.35 0.42 1.83; H33 2.11 1.16 2.11; Si(s) -0.80 1.46 -0.06; Si(s) 1.90 -0.21 0.03; H(l) 0.54 3.40 3.59; H(l) 4.82 -3.39 2.03"}, "run_times": ["a search for a fragment's layers with the learned potential PET-MAD (200 atoms): 2,948 s on 16 vCPUs (AMD EPYC).", "anneals by molecular dynamics, and relaxations with a learned potential, and not DFT (152 atoms): 121 s on one shared H100.", "relaxations with a learned potential, and not DFT, 2 runs (152 to 185 atoms): 2 to 3 s each on one shared H100.", "rev-vdW-DF2 relaxation of a slab in our DFT code, 9 runs (152 to 185 atoms): 371 to 1,282 s each on 16 vCPUs (AMD EPYC, Intel Xeon).", "rev-vdW-DF2 single point on a slab in our DFT code, with a search for lower electronic states, 4 runs (152 to 185 atoms): 59 to 2,179 s each on 16 vCPUs (AMD EPYC, Intel Xeon).", "a search for a fragment's poses with the learned potential PET-MAD (153 atoms): 2,976 s on 16 vCPUs (AMD EPYC).", "a search for a fragment's poses among spectators with the learned potential PET-MAD (185 atoms): 859 s on 16 vCPUs (AMD EPYC).", "r²SCAN+rVV10 single point on a slab in our DFT code, with a search for lower electronic states, 2 runs (152 to 185 atoms): 329 to 620 s each on 16 vCPUs (AMD EPYC, Intel Xeon).", "optB88-vdW single point on a slab in our DFT code, with a search for lower electronic states, 2 runs (152 to 185 atoms): 117 to 127 s each on 16 vCPUs (AMD EPYC).", "RPBE single point on a slab in our DFT code, with a search for lower electronic states, 2 runs (152 to 185 atoms): 74 to 82 s each on 16 vCPUs (AMD EPYC).", "rev-vdW-DF2 force constants of an adsorbate by finite differences in our DFT code, 6 runs (185 atoms): 1,148 to 2,941 s each on 16 vCPUs (AMD EPYC, Intel Xeon)."]}